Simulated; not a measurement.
{"formula": "Ca4P6O19", "space_group": "P-1", "property": "doping limits", "method": {"name": "r²SCAN supercells of the charged native defects, at one k-point, corrected for their size, and set against HSE06's band edges", "program": "VASP 6.6.1, with our DFT code for the band edges and the permittivity, and pydefect 0.10.1 for the correction", "known_error": "Where two crystals' limits differed by 0.75 eV or more, the one with the lower value had reached the higher measured carrier density in 26 of 26 p-type pairs, mostly against three oxides, and 36 of 47 n-type ones, and in wide gaps the limits can be too hopeful by 0.7 eV or more."}, "notes": ["A limit is the Fermi level at which the first of these native defects costs nothing, and says nothing of whether a dopant dissolves or is shallow.", "Aligned by the mean electrostatic potential, HSE06's valence-band top lies 0.83 eV below r²SCAN's, and its conduction-band bottom 0.35 eV above r²SCAN's, whose gap is 6.26 eV with the supercell's settings. HSE06 can make a gap this wide too narrow, and both limits too hopeful. In our tests the limits were up to 0.7 eV too hopeful in main-group oxides and nitrides, and the gaps fell shortest in salts, while those of titanates and a tantalate were about right. The chemical potentials are bounded by the crystal's competing phases, calculated in our DFT code with r²SCAN at 0 K, and by O₂ at 1000 K and 1 bar, with free energies from CODATA and the NIST-JANAF tables. Any lower form of its own formula is ignored.", "The remaining notes are on the crystal's structure and ground state.", "The gap in r²SCAN is typically 20 to 30% too narrow, by our tests."], "values": {"host_band_gap_eV": 7.43, "p_type_limit_above_valence_band_eV": null, "n_type_limit_below_conduction_band_eV": null, "growth_for_these_limits": "the best for each doping"}, "structure": {"cell": {"a": 6.872, "b": 9.173, "c": 12.82, "alpha": 109.59, "beta": 99.91, "gamma": 91.63}, "sites": [["Ca", "2i", 0.0264, 0.1837, 0.1478], ["Ca", "2i", 0.0986, 0.6484, 0.3338], ["Ca", "2i", 0.1878, 0.0094, 0.6348], ["Ca", "2i", 0.3537, 0.8716, 0.1223], ["P", "2i", 0.125, 0.1875, 0.88], ["P", "2i", 0.2049, 0.6307, 0.6212], ["P", "2i", 0.2728, 0.0526, 0.3754], ["P", "2i", 0.2857, 0.4621, 0.0923], ["P", "2i", 0.3733, 0.3314, 0.5833], ["P", "2i", 0.465, 0.759, 0.8496], ["O", "2i", 0.0023, 0.1172, 0.9436], ["O", "2i", 0.0061, 0.7753, 0.2126], ["O", "2i", 0.0496, 0.5941, 0.6795], ["O", "2i", 0.1113, 0.0958, 0.2973], ["O", "2i", 0.1286, 0.4324, 0.1523], ["O", "2i", 0.1601, 0.7245, 0.5462], ["O", "2i", 0.1792, 0.9681, 0.4417], ["O", "2i", 0.2197, 0.2677, 0.6307], ["O", "2i", 0.2404, 0.35, 0.9652], ["O", "2i", 0.2891, 0.0892, 0.8369], ["O", "2i", 0.2887, 0.477, 0.5504], ["O", "2i", 0.3066, 0.8138, 0.9163], ["O", "2i", 0.3355, 0.6204, 0.0943], ["O", "2i", 0.3502, 0.1336, 0.1202], ["O", "2i", 0.3892, 0.2156, 0.4635], ["O", "2i", 0.3902, 0.7255, 0.7181], ["O", "2i", 0.4241, 0.6185, 0.3492], ["O", "2i", 0.4378, 0.9725, 0.3201], ["O", "2i", 0.4901, 0.4047, 0.1422]], "relaxed_in": "r²SCAN", "starting_structure": "a calculated one from the Materials Project"}, "ground_state": {"method": "r²SCAN", "program": "our DFT code", "energy_above_hull_meV_per_atom": 1, "magnetic_order": "none"}, "notes_on_the_results": {"notes": ["The limits are from vacancies of Ca, P and O; the vacancy of a whole P₆O₁₉ ion; interstitial Ca, P and O; the antisites O on Ca, O on P, Ca on O, P on O and P on Ca. Of the sites of Ca, P and O, only three each were calculated. Net charges are in brackets, with any spin. With its electrons paired, each is taken at its usual charges, or, if it has none, at growing charges of both signs, up to one that is too great for it, and beyond 4 only as far as its ions' full charges lead. Unpaired electrons are tried where one of those states has a level for them. A listed state needn't be the defect's stable one anywhere in the gap, and at a high charge may include carriers that the host traps beside it. No molecular ion was calculated as an interstitial. The supercell has 116 atoms, and its images lie 11.3 Å apart. There, at one mean-value k-point, away from Γ, VASP relaxed 149 defect structures with PBEsol, and then, with r²SCAN, each defect's best at each charge that it held. A relaxation stops, often at its first step in the second functional, once it is predicted to gain under 4 meV more in the first or 8 meV in the second, and that gain is counted. One that runs out of steps may have up to 50 meV left. The size correction (after Kumagai and Oba) uses a static permittivity of 6.1 to 10.7 by axis.", "p-type limit: not settled, since a calculation gave no energy for interstitial P (5+), which might pin first. The structures that did settle put it at 1.39 eV or more, counted from the valence-band top into the gap. With the Fermi level at that value, interstitial Ca (2+) costs nothing. This is with chemical potentials, counted from the elements at 0 K, of −7.44 eV for Ca, −5.22 eV for P and −1.10 eV for O, in equilibrium with O₂ gas at 1000 K and 1 bar, solid Ca₂P₂O₇ and solid CaP₂O₆.", "In that growth, with the Fermi level at the valence-band top, the formation energies, in the order in which the donors would pin it, are −2.79 eV for interstitial Ca (2+), −0.84 eV for the O vacancy (2+), −0.47 eV for P on Ca (3+), −0.22 eV for Ca on O (3+, spin 1/2), 0.58 eV for Ca on O (2+), 1.98 eV for P on O (5+), 2.34 eV for P on O (4+, spin 1/2), 1.90 eV for P on Ca (2+, spin 1/2), 3.09 eV for P on O (3+), 1.77 eV for the O vacancy (+, spin 1/2), 2.42 eV for interstitial Ca (+, spin 1/2), 5.27 eV for P on O (2+, spin 1/2), 7.82 eV for O on P (2+, spin 1/2), 5.17 eV for Ca on O (+, spin 1/2), 6.13 eV for O on Ca (+, spin 1/2), 6.86 eV for P on O (+) and 8.63 eV for O on P (+). For the P₆O₁₉ vacancy (8+), Ca on O (4+) and a lower form of P on Ca (3+) there is only a rough estimate from PBEsol, by which each would pin the Fermi level later. Interstitial Ca (2+) has 7 O at 2.30 to 2.61 Å.", "n-type limit: not settled, since a calculation gave no energy for interstitial O (2−), which might pin first. The structures that did settle put it at 2.76 eV or more, counted from the conduction-band bottom into the gap. With the Fermi level at that value, the Ca vacancy (2−) costs nothing. This is with chemical potentials, counted from the elements at 0 K, of −5.35 eV for Ca, 0.00 eV for P and −3.19 eV for O, in equilibrium with elemental P, solid Ca₂P₂O₇ and solid CaP₂O₆.", "In that growth, with the Fermi level at the conduction-band bottom, the formation energies, in the order in which the acceptors would pin it, are −5.52 eV for the Ca vacancy (2−), −3.25 eV for P on O (2−, spin 1/2), −1.52 eV for P on O (−), −7.07 eV for the P vacancy (5−), −5.32 eV for O on Ca (4−), −3.98 eV for O on Ca (3−, spin 1/2), −3.49 eV for the P vacancy (4−, spin 1/2), −3.19 eV for O on P (5−), −0.90 eV for Ca on O (4−), −0.63 eV for Ca on O (3−, spin 1/2), −0.82 eV for O on P (4−, spin 1/2), −0.06 eV for O on Ca (2−), 2.59 eV for O on P (3−), 1.95 eV for Ca on O (2−), 1.08 eV for the Ca vacancy (−, spin 1/2), 5.56 eV for O on P (2−, spin 1/2), 3.04 eV for Ca on O (−, spin 1/2), 4.28 eV for O on Ca (−, spin 1/2) and 10.25 eV for O on P (−). For a lower form of O on Ca (4−), O on P (7−), a lower form of Ca on O (2−), P on O (3−) and P on O (4−) there is only a rough estimate from PBEsol, by which each would pin the Fermi level later. Around the Ca vacancy (2−), its 8 nearest O (at first 2.37 to 2.82 Å away) move by 0.1 to 0.3 Å outwards.", "O on Ca (2+), O on P (3+), P on O (7+) and P on O (6+) are left out, since each doesn't hold that charge here, and takes electrons from the valence band or from distant atoms. Whether a defect holds a charge was tested only in PBEsol or r²SCAN, so a state that is left out might be held with the Fermi level between r²SCAN's band edge and HSE06's. One of the runs for each of O on Ca (4−), O on P (−), O on P (3−), O on P (5−) and O on P (7−) gave no usable energy, so a cheaper form may have been missed. A hole or an electron in a wide orbital that is made of a band's own states is taken to move with that band's edge from r²SCAN to HSE06. The formation energies above include that change, which is 0.83 eV for O on Ca (+, spin 1/2), 0.83 eV for O on P (2+, spin 1/2) and 0.83 eV for the Ca vacancy (−, spin 1/2)."]}, "run_times": {"this_property": ["Our DFT code, r²SCAN single point (58 atoms, 18 k-points): 13 s on 16 vCPUs (AMD EPYC).", "Our DFT code, HSE06 single point with band energies (58 atoms, 12 k-points, bands at 1 k-point): 4.4 min on 32 vCPUs (AMD EPYC).", "Our DFT code, r²SCAN single point with band energies (58 atoms, 36 k-points, bands at 4 k-points): 26 s on 16 vCPUs (AMD EPYC).", "Our DFT code, r²SCAN DFPT Γ-point phonons, permittivity and Born charges with their ground state (58 atoms, 18 k-points, further k-points of its own for the field's response): 5.6 min on 16 vCPUs (AMD EPYC).", "pydefect, finite-size charge corrections, 178 runs: 2 to 3 s each on 4 vCPUs (AMD EPYC), summing to 7.3 min.", "Our DFT code, r²SCAN DFPT permittivity and Born charges with their ground state (58 atoms, 18 k-points, further k-points of its own for the field's response): 59 s on 16 vCPUs (AMD EPYC).", "Our DFT code, RPA@r²SCAN dielectric matrix at one q-point with its ground state (58 atoms, 2 k-points, 3,115 empty bands, 100 eV screening cutoff): 5.0 min on 16 vCPUs (AMD EPYC).", "Our DFT code, DD-RSH-CAM single point (58 atoms, 12 k-points): 5.5 min on 32 vCPUs (AMD EPYC).", "Our DFT code, DD-RSH-CAM's screened stand-in single point with band energies (58 atoms, 12 k-points, bands at 1 k-point): 4.0 min on 32 vCPUs (AMD EPYC).", "Its runs, timed or not, include those on the perfect crystal, and any on an element, but not those behind its hull of competing phases."]}}